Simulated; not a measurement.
{"reaction": "GeCl(OiPr)3 → GeCl(OiPr)2 + OiPr", "what": "Loss of OiPr from chlorotriisopropoxygermane as a radical, in the gas", "ligands": {"OiPr": "isopropoxo"}, "about": "Each species is calculated as one uncharged molecule in vacuum, in its lowest form found, whatever its form in a real solid, liquid or vapour. Molecules are chosen to fill series, and some have never been made.", "series": ["Loss of OiPr from MCl(OiPr)3 as a radical, in the gas", "Loss of X from GeClX3 as a radical, in the gas", "Loss of OiPr from Ge(OiPr)3Z as a radical, in the gas", "Loss of OiPr from Ge(OiPr)ₙCl₄₋ₙ as a radical, in the gas"], "method": {"program": "The DFT code, in Gaussian basis sets, with all electrons and scalar relativity (X2C).", "structures": "Shapes, conformers and spins were searched with the learned potential OrbMol-v2. The lowest few of each spin were then relaxed in PBE0-D3(BJ), which also gave the harmonic vibrations. That used x2c-TZVPPall on C and H, and the energies' basis on other atoms.", "energies": "Single points on those structures, each with a search for lower electronic states, in x2c-TZVPPall (quadruple zeta from K on) with added diffuse functions, and with no counterpoise correction. Open shells are unrestricted, and so is a singlet where that lowers it. Each species has the spin that is lowest in ωB97M-V, which is the main method. ωB97M(2) is a double hybrid.", "CCSD(T)": "On restricted Hartree–Fock orbitals, in x2c-TZVPPall, plus MP2's change on going to x2c-QZVPPall with added diffuse functions. Hf to Hg instead have cc-pwCVTZ-PP and cc-pwCVQZ-PP, with core potentials. The valence is correlated, with any shells just under it, and the rest is frozen. It isn't extrapolated to a complete basis.", "thermal_terms": "An ideal gas at 1 bar, of rigid rotors with PBE0-D3(BJ)'s unscaled harmonic vibrations. The entropy of modes under about 100 cm⁻¹ is damped by Grimme's formula. Only one conformer counts, so entropies and free energies of floppy molecules are rough. All the methods share these terms, and the spin–orbit shift.", "charges_and_bond_orders": "Intrinsic charges and spin populations come from the DFT code's own form of intrinsic atomic orbitals, and bond orders are Wiberg–Mayer indices in similar orbitals.", "spin_orbit_coupling": "Only degenerate radicals' first-order lowering is counted, from their PBE0 orbitals, or for a free atom from the DFT code's built-in PBE atom."}, "check_against_measurements": "This reaction counts as unchecked, as the check had too few cases like it. On 36 measured main-group bond enthalpies (nearly all to H, halogens or alkyls, and none of them to Ga or In), ωB97M-V is off by a mean of 10 kJ/mol (3.1%), and passes the marks that were set beforehand.", "check_of_the_search": "Of 139 random reactions that were searched again, with 2.5 times the effort and other random starts, 0 of 263 species and 2 of 32 saddles came out over 4 kJ/mol lower. The largest fall in a barrier was 41 kJ/mol (13%). The reaction enthalpies moved by a mean of 0.1 kJ/mol (0.04%). That leaves out 1 whose repeat hadn't ended.", "products_less_reactants": {"enthalpy_at_298_K_kJ_per_mol": {"ωB97M-V": 377.1, "PBE0-D3(BJ)": 359.0, "r²SCAN-D4": 348.8, "ωB97M(2)": 391.1, "CCSD(T)": 398.3}, "agreement": "The 5 values agree on its sign. They span 49 kJ/mol, or 13% of ωB97M-V's.", "its_parts_kJ_per_mol": {"ωB97M-V electronic energy": 389.8, "spin–orbit shift": 0.0, "PBE0-D3(BJ) zero-point energy": -13.9, "heating to 298 K": 1.2}, "PBE0-D3(BJ)_entropy_at_298_K_J_per_mol_K": 212, "ωB97M-V_Gibbs_energy_at_1_bar_kJ_per_mol": {"298 K": 314, "500 K": 269, "700 K": 224}, "D3(BJ)_dispersion's_part_of_PBE0's_value_kJ_per_mol": 16.3}, "the_broken_bond_in_PBE0-D3(BJ)": {"ligand": "OiPr", "distances_Å": {"Ge–O": 1.739}, "bond_order": 0.81, "relaxed_force_constant_N_per_m": 425, "ligand's_intrinsic_charge_e": -0.39, "ligand's_Bader_charge_e": -0.6, "electronic_energy_to_part_the_unrelaxed_fragments_kJ_per_mol": 386, "their_relaxation_afterwards_kJ_per_mol": {"the rest": -9, "the ligand": -7}}, "ceilings_on_the_rate": {"method": "A rough ceiling, as no path was searched: the equilibrium constant, times the rate at which the two products would rejoin if every collision of hard spheres 5 Å across did so, and at most kT/h. A barrier to rejoining, a change of spin or the need to line up makes the real rate lower, perhaps by powers of ten. It's the forward rate alone, in the high-pressure limit, so a small molecule at a reactor's pressure can be far slower, and a surface far faster. The rates aren't checked against measurements, and an error of 10 kJ/mol changes one 8-fold at 300 °C. The methods share their entropies, whose error can be tenfold too, and isn't in the spread.", "200 °C": {"log10_of_the_rate_per_s": {"ωB97M-V": -20.6, "PBE0-D3(BJ)": -18.6, "r²SCAN-D4": -17.5, "ωB97M(2)": -22.1, "CCSD(T)": -22.9}, "spread_across_methods_in_powers_of_ten": 5.5, "in_ωB97M-V": {"set_by": "the products' parting", "ΔH_kJ_per_mol": 376, "log10_of_the_prefactor_of_exp(−ΔH/RT)_per_s": 20.9}}, "300 °C": {"log10_of_the_rate_per_s": {"ωB97M-V": -13.3, "PBE0-D3(BJ)": -11.7, "r²SCAN-D4": -10.7, "ωB97M(2)": -14.6, "CCSD(T)": -15.2}, "spread_across_methods_in_powers_of_ten": 4.5, "in_ωB97M-V": {"set_by": "the products' parting", "ΔH_kJ_per_mol": 375, "log10_of_the_prefactor_of_exp(−ΔH/RT)_per_s": 20.9}}, "400 °C": {"log10_of_the_rate_per_s": {"ωB97M-V": -8.2, "PBE0-D3(BJ)": -6.8, "r²SCAN-D4": -6.0, "ωB97M(2)": -9.3, "CCSD(T)": -9.8}, "spread_across_methods_in_powers_of_ten": 3.8, "in_ωB97M-V": {"set_by": "the products' parting", "ΔH_kJ_per_mol": 374, "log10_of_the_prefactor_of_exp(−ΔH/RT)_per_s": 20.8}}}, "species": [{"species": "GeCl(OiPr)3", "name": "chlorotriisopropoxygermane", "formula": "C9H21ClGeO3", "spin": "singlet", "starts_relaxed": {"by the learned potential": 48, "by DFT, until clearly higher": 2}, "in_PBE0-D3(BJ)": {"bonds_to_the_centre": [{"ligand": "Cl", "count": 1, "distances_Å": {"Ge–Cl": 2.155}, "bond_order": 0.81, "relaxed_force_constant_N_per_m": 228, "ligand's_intrinsic_charge_e": -0.35}, {"ligand": "OiPr", "count": 3, "distances_Å": {"Ge–O": 1.739}, "bond_order": 0.81, "relaxed_force_constant_N_per_m": 425, "ligand's_intrinsic_charge_e": -0.39}], "angles_degrees": {"Cl–Ge–O": [109], "O–Ge–O": [110]}, "centre's_charge_e": {"intrinsic": 1.5, "Bader": 2.38}, "dipole_moment_D": 0.14, "highest_filled_level_eV": -8.21, "orbital_gap_eV": 7.68, "zero_point_energy_kJ_per_mol": 780.6, "entropy_at_298_K_J_per_mol_K": 598, "strongest_harmonic_infrared_bands_[cm⁻¹,km/mol]": [[880, 102], [1007, 532], [1141, 318], [3051, 98], [3137, 146]], "atoms_Å": "Ge 0.000 0.000 0.000; Cl 1.607 1.435 0.043; C -1.157 -0.106 3.253; C -1.137 1.065 2.293; C -2.236 2.065 2.571; O -1.326 0.607 0.949; H -1.012 0.241 4.278; H -0.369 -0.821 3.014; H -2.118 -0.622 3.194; H -0.168 1.576 2.363; H -3.212 1.583 2.479; H -2.142 2.464 3.583; H -2.191 2.894 1.865; C -0.562 0.675 -3.839; C -0.998 0.894 -2.409; C -2.501 0.999 -2.262; O -0.515 -0.221 -1.647; H -0.902 1.497 -4.473; H 0.524 0.612 -3.905; H -0.987 -0.255 -4.221; H -0.532 1.816 -2.036; H -2.976 0.086 -2.628; H -2.883 1.844 -2.839; H -2.778 1.138 -1.216; C 1.263 -3.079 -1.047; C 1.709 -2.171 0.080; C 2.388 -2.922 1.202; O 0.573 -1.507 0.651; H 0.759 -2.509 -1.829; H 0.569 -3.832 -0.667; H 2.122 -3.589 -1.487; H 2.404 -1.419 -0.313; H 1.701 -3.654 1.631; H 3.268 -3.450 0.830; H 2.700 -2.237 1.990"}}, {"species": "GeCl(OiPr)2", "name": "chlorodiisopropoxogermanium", "formula": "C6H14ClGeO2", "spin": "doublet", "⟨S²⟩_in_ωB97M-V": 0.755, "starts_relaxed": {"by the learned potential": 32, "by DFT, until clearly higher": 3}, "in_PBE0-D3(BJ)": {"bonds_to_the_centre": [{"ligand": "Cl", "count": 1, "distances_Å": {"Ge–Cl": 2.179}, "bond_order": 0.9, "relaxed_force_constant_N_per_m": 197, "ligand's_intrinsic_charge_e": -0.32}, {"ligand": "OiPr", "count": 1, "distances_Å": {"Ge–O": 1.776}, "bond_order": 0.85, "relaxed_force_constant_N_per_m": 337, "ligand's_intrinsic_charge_e": -0.37}, {"ligand": "OiPr", "count": 1, "distances_Å": {"Ge–O": 1.766}, "bond_order": 0.88, "relaxed_force_constant_N_per_m": 351, "ligand's_intrinsic_charge_e": -0.35}], "angles_degrees": {"Cl–Ge–O": [106, 109], "O–Ge–O": [105]}, "centre's_charge_e": {"intrinsic": 1.03, "Bader": 1.68}, "centre's_intrinsic_spin_population": 0.57, "dipole_moment_D": 2.72, "highest_filled_level_eV": -6.55, "orbital_gap_eV": 3.05, "zero_point_energy_kJ_per_mol": 518.7, "entropy_at_298_K_J_per_mol_K": 510, "strongest_harmonic_infrared_bands_[cm⁻¹,km/mol]": [[988, 153], [996, 72], [1142, 159], [1151, 69], [3136, 92]], "atoms_Å": "Ge 0.000 0.000 0.000; Cl 2.154 0.328 -0.021; C -0.913 2.106 2.512; C -0.438 2.528 1.137; C -1.031 3.851 0.704; O -0.820 1.568 0.154; H -0.641 2.853 3.260; H -0.461 1.156 2.809; H -1.999 1.987 2.517; H 0.656 2.613 1.143; H -2.121 3.786 0.681; H -0.745 4.641 1.401; H -0.678 4.121 -0.291; C -1.603 -0.664 -3.653; C -1.690 -0.254 -2.200; C -2.818 -0.957 -1.471; O -0.425 -0.572 -1.615; H -2.528 -0.408 -4.175; H -0.774 -0.156 -4.145; H -1.444 -1.741 -3.733; H -1.843 0.829 -2.135; H -2.661 -2.038 -1.485; H -3.776 -0.738 -1.945; H -2.878 -0.626 -0.431"}}, {"species": "OiPr", "name": "isopropoxyl radical", "formula": "C3H7O", "smiles": "CC(C)[O]", "spin": "doublet", "⟨S²⟩_in_ωB97M-V": 0.754}], "run_times": ["search over shapes, conformers and spins, with the learned potential OrbMol-v2, 3 runs (11 to 35 atoms): 14 to 536 s each on 4 vCPUs (AMD EPYC).", "PBE0-D3(BJ) relaxations and vibrations, in the DFT code (35 atoms): 510 s on 16 vCPUs (AMD EPYC).", "single points in four functionals, with PBE0's charges and bond orders, in the DFT code (35 atoms): 215 s on 16 vCPUs (AMD EPYC).", "PBE0-D3(BJ) relaxations and vibrations, in the DFT code (24 atoms): 952 s on 8 vCPUs (AMD EPYC).", "single points in four functionals, with PBE0's charges and bond orders, in the DFT code (24 atoms): 134 s on 8 vCPUs (AMD EPYC).", "PBE0-D3(BJ) relaxations and vibrations, in the DFT code (11 atoms): 35 s on 4 vCPUs (AMD EPYC).", "single points in four functionals, with PBE0's charges and bond orders, in the DFT code (11 atoms): 49 s on 4 vCPUs (AMD EPYC).", "CCSD(T) in a triple-zeta basis, and MP2 in a quadruple-zeta one, in the DFT code, 2 runs (24 to 35 atoms): 56 to 68 s each on one H200.", "CCSD(T) in a triple-zeta basis, and MP2 in a quadruple-zeta one, in the DFT code (11 atoms): 95 s on 8 vCPUs (AMD EPYC).", "PBE0-D3(BJ) single points of the two unrelaxed fragments, in the DFT code (24 atoms): 20 s on 8 vCPUs (AMD EPYC)."]}